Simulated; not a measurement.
{"material": "amorphous SiO₂/largely crystalline HfO₂ with an oxide layer of 75% Ge and 25% Ba", "family": "dipole layers between amorphous silica and largely crystalline hafnia", "design": {"dopant": "Ba", "codopant": "Ge", "share": 75}, "added_cations_1e14_per_cm2": {"Ba": 1.81, "Ge": 5.44}, "method": "Learned potentials made this structure. NEP89 quenched the two films, and PET-MAD relaxed them, and then, with every mass set to 25 u, melted the middle of the stack at 5000 K, held it at 3200 K for 4.5 ps, cooled it to 1400 K in 9 ps and then to 100 K, and relaxed it. r²SCAN at 500 eV (PAW, Γ point, dipole correction) then relaxed it for up to 12 steps, towards 0.12 eV/Å. Atoms tagged 0 stayed where the potentials put them, and those tagged 2 moved as one body. The undoped stacks' and crystalline oxides' values were calculated beforehand in the DFT code, with the same PAW files. A threshold shift is the vacuum step of a blank, which is the same stack with a layer of HfO₂, less this stack's.", "check_against_measurements": "This method missed its check: for six elements, differences between mean shifts were 0.32 V off, where 0.25 was allowed and predicting no change gives 0.44. That supports a large change's direction, and not its size. The other quantities are unchecked. No measured shift was compared for Ba. No measured shift was compared for Ge.", "limits": "There is no silicon channel, gate metal or fixed charge, and the layer was put at the interface by hand. The potentials have no explicit long-range electrostatics. PET-MAD's energies favour large dipoles more than r²SCAN's do, so it probably exaggerates differences between layers. The slab's free faces can set its gap. The melt's height is fixed by an assumed volume for each oxide, which the added thickness mostly repeats.", "note": "This is one small glass. Its step scatters from glass to glass by 0.6 to 1.2 V, depending on the layer, so only the mean of many is a prediction. A state's shares are as the DFT code divides it among the atoms, and another division would give other shares.", "zero_of_the_shifts": "The blank only adds HfO₂ to HfO₂, which should shift nothing, yet its vacuum step lies 0.26 ± 0.05 V from that of the stack with no layer, for an unknown cause. So the zero of these shifts is unsure by about that much, and those from the blank were mostly more negative than the measured ones.", "threshold_shift_of_all_cells_V": {"mean": -0.513, "standard_error": 0.077, "cells": 126, "mean_from_the_stack_with_no_layer": -0.243}, "r2SCAN": {"vacuum_step_hafnia_less_silica_eV": -1.265, "slab_gap_eV": 3.728, "highest_filled_state_shares": {"O": 0.96, "Si": 0.0, "Hf": 0.01, "Ge": 0.02, "Ba": 0.01}, "lowest_empty_state_shares": {"O": 0.42, "Si": 0.01, "Hf": 0.55, "Ge": 0.02, "Ba": 0.0}, "threshold_shift_V": -0.101, "largest_force_left_eV_per_angstrom": 0.105, "dopants": {"Ba": {"effective_coordination_number": 6.81, "oxygen_bond_angstrom": 2.79, "share_of_its_oxygens_on_Si": 0.31, "share_of_its_oxygens_on_Hf": 0.69}, "Ge": {"effective_coordination_number": 3.97, "oxygen_bond_angstrom": 1.748, "share_of_its_oxygens_on_Si": 0.5, "share_of_its_oxygens_on_Hf": 0.25}}, "Si_O_Si_bridges": 42, "oxygens_on_one_Si": 12, "O_O_bonds": 0}, "structure_from_the_learned_potentials": {"cell_angstrom": [10.5, 10.5, 29.0], "elements": "O O O O O Si Si O Si Si Si Si O O O O O O Si O O O Si O Si Si O Si Si O O O O O O Si O O O O Si O O O O Si Si Si O O O Si Si Si O O O O O O O Si O O O Si O O Si Si O O Hf O O O Hf Hf O O O O Hf O O Hf O O Hf O Hf O O O Hf O O O O O Hf Hf O O O O O O O Hf O O O O O O O Hf Hf Hf Hf O O O O O Hf O O Hf Hf O O Hf Hf O O Hf Hf O Hf Hf O O Ge O O O Ge O O O Ba O O O Ge O Ge O O Ge Ba Ge O O", "tags": "0001110111010010110000111011001110100011000101001010110000100111100011111221121121211121112222111222211222222112111211222111222222121121121112211111111111111111111111", "positions_angstrom": [[0.65, 7.372, 8.515], [7.923, 1.244, 8.744], [8.606, 9.774, 5.731], [1.148, 5.55, 13.992], [3.112, 9.519, 10.372], [8.283, 6.474, 9.678], [7.054, 9.508, 6.174], [7.444, 5.922, 10.943], [8.084, 2.834, 9.128], [3.944, 5.901, 11.977], [3.577, 5.791, 7.106], [3.734, 8.97, 11.769], [9.646, 9.429, 8.039], [1.666, 3.479, 5.179], [8.995, 7.876, 10.038], [0.365, 2.667, 7.277], [10.279, 5.041, 11.729], [1.102, 4.006, 9.659], [6.63, 6.561, 6.909], [2.725, 1.775, 6.8], [2.504, 6.864, 6.507], [7.392, 6.573, 8.354], [3.292, 2.294, 11.494], [2.101, 1.186, 11.235], [6.666, 4.537, 11.293], [6.426, 0.661, 8.481], [7.214, 0.636, 12.228], [10.181, 4.346, 10.276], [10.016, 9.482, 6.47], [9.395, 3.806, 5.406], [9.362, 2.958, 10.116], [9.436, 5.411, 9.337], [5.142, 9.661, 12.141], [0.58, 0.2, 6.288], [4.748, 1.692, 11.842], [1.262, 1.297, 7.29], [8.175, 3.65, 7.719], [7.003, 2.709, 5.48], [6.864, 3.457, 10.073], [2.61, 5.477, 11.18], [0.353, 3.848, 6.13], [1.536, 0.612, 8.719], [5.041, 6.431, 7.198], [5.748, 0.405, 9.901], [3.737, 4.37, 6.36], [2.659, 8.152, 16.701], [5.783, 1.675, 5.789], [3.136, 2.977, 5.795], [7.139, 3.944, 12.737], [4.432, 2.27, 5.062], [2.994, 3.088, 12.89], [7.929, 3.869, 6.133], [2.577, 4.568, 9.842], [1.801, 10.473, 10.168], [6.676, 9.743, 7.746], [6.801, 7.912, 6.004], [5.627, 1.62, 7.424], [6.175, 0.134, 5.347], [4.16, 7.444, 11.618], [0.434, 5.36, 6.747], [0.163, 8.031, 6.054], [10.244, 8.539, 9.252], [0.536, 9.456, 10.345], [5.122, 4.97, 11.407], [3.936, 8.807, 17.474], [0.928, 6.899, 6.96], [2.892, 5.455, 8.537], [7.207, 5.324, 6.022], [5.778, 0.503, 11.508], [10.433, 4.709, 13.305], [3.437, 3.22, 10.166], [9.147, 5.217, 14.137], [0.172, 2.749, 17.769], [1.45, 0.108, 21.925], [10.194, 8.213, 23.935], [8.358, 5.228, 18.775], [7.026, 5.142, 17.184], [3.197, 1.525, 22.408], [0.271, 2.596, 15.842], [10.066, 1.068, 20.36], [6.699, 0.155, 23.88], [0.033, 3.076, 13.217], [10.195, 6.773, 22.412], [7.766, 3.528, 15.831], [6.045, 3.341, 17.692], [8.35, 3.685, 20.108], [4.946, 7.888, 22.121], [5.086, 1.057, 17.9], [1.401, 0.673, 19.692], [7.828, 0.504, 17.325], [4.947, 9.361, 23.51], [8.458, 5.359, 21.926], [3.197, 0.156, 23.881], [8.444, 7.885, 22.124], [6.569, 1.802, 16.353], [3.618, 1.198, 20.092], [6.293, 4.208, 20.098], [6.693, 8.214, 23.938], [4.946, 2.639, 22.118], [6.698, 5.404, 23.88], [4.947, 4.111, 23.509], [1.566, 4.39, 19.921], [6.463, 9.642, 19.406], [10.2, 5.404, 23.885], [3.197, 5.406, 23.883], [3.198, 8.215, 23.936], [8.458, 0.108, 21.926], [1.449, 5.358, 21.926], [10.199, 0.153, 23.883], [8.321, 7.293, 19.28], [10.25, 6.892, 20.233], [8.447, 2.636, 22.123], [10.252, 3.887, 20.534], [9.247, 9.093, 19.07], [2.489, 9.411, 19.678], [1.446, 7.886, 22.125], [5.397, 6.01, 17.876], [1.46, 7.739, 19.63], [3.195, 6.776, 22.41], [6.694, 6.775, 22.412], [1.447, 9.361, 23.511], [8.56, 1.349, 14.553], [3.214, 1.064, 14.834], [1.414, 7.754, 17.672], [4.952, 0.112, 21.925], [10.199, 2.964, 23.933], [8.447, 9.36, 23.51], [6.695, 2.965, 23.934], [1.45, 2.636, 22.121], [1.449, 4.11, 23.51], [8.216, 0.338, 19.279], [3.199, 2.964, 23.935], [6.618, 6.909, 20.301], [4.988, 5.714, 19.767], [6.696, 1.526, 22.41], [8.846, 2.534, 18.541], [5.388, 2.826, 14.892], [8.45, 4.11, 23.51], [5.13, 2.621, 19.39], [6.889, 1.757, 20.24], [4.583, 10.042, 19.081], [10.198, 1.523, 22.409], [4.948, 5.361, 21.924], [3.716, 4.079, 19.663], [3.743, 2.718, 14.477], [0.581, 0.669, 17.899], [0.857, 4.684, 18.154], [1.97, 9.185, 15.639], [7.513, 0.051, 13.884], [0.532, 0.32, 14.044], [6.644, 5.73, 15.208], [7.856, 7.23, 17.36], [5.976, 8.166, 15.68], [2.983, 6.57, 20.165], [2.697, 9.247, 13.0], [2.922, 3.926, 15.5], [2.69, 5.493, 14.793], [1.678, 2.553, 19.162], [10.23, 1.856, 14.403], [6.162, 0.277, 15.001], [3.914, 5.786, 13.582], [2.182, 10.295, 14.297], [9.722, 9.214, 16.361], [7.549, 4.513, 14.346], [8.117, 9.007, 14.277], [3.104, 6.813, 15.881]]}, "structure_after_r2SCAN": {"cell_angstrom": [10.5, 10.5, 29.0], "elements": "O O O O O Si Si O Si Si Si Si O O O O O O Si O O O Si O Si Si O Si Si O O O O O O Si O O O O Si O O O O Si Si Si O O O Si Si Si O O O O O O O Si O O O Si O O Si Si O O Hf O O O Hf Hf O O O O Hf O O Hf O O Hf O Hf O O O Hf O O O O O Hf Hf O O O O O O O Hf O O O O O O O Hf Hf Hf Hf O O O O O Hf O O Hf Hf O O Hf Hf O O Hf Hf O Hf Hf O O Ge O O O Ge O O O Ba O O O Ge O Ge O O Ge Ba Ge O O", "tags": "0001110111010010110000111011001110100011000101001010110000100111100011111221121121211121112222111222211222222112111211222111222222121121121112211111111111111111111111", "positions_angstrom": [[0.65, 7.372, 8.515], [7.923, 1.244, 8.744], [8.606, 9.774, 5.731], [0.99, 5.309, 13.973], [3.066, 9.458, 10.348], [8.258, 6.453, 9.689], [7.054, 9.508, 6.174], [7.401, 5.859, 10.922], [8.054, 2.83, 9.111], [3.9, 5.858, 11.934], [3.577, 5.791, 7.106], [3.727, 8.885, 11.714], [9.646, 9.429, 8.039], [1.666, 3.479, 5.179], [8.975, 7.855, 10.047], [0.365, 2.667, 7.277], [10.203, 5.004, 11.716], [1.056, 3.997, 9.622], [6.63, 6.561, 6.909], [2.725, 1.775, 6.8], [2.504, 6.864, 6.507], [7.392, 6.573, 8.354], [3.236, 2.262, 11.451], [2.069, 1.131, 11.226], [6.611, 4.468, 11.236], [6.426, 0.661, 8.481], [7.165, 0.609, 12.151], [10.141, 4.335, 10.256], [10.016, 9.482, 6.47], [9.395, 3.806, 5.406], [9.308, 2.959, 10.116], [9.42, 5.412, 9.318], [5.114, 9.619, 12.063], [0.58, 0.2, 6.288], [4.685, 1.659, 11.815], [1.262, 1.297, 7.29], [8.175, 3.65, 7.719], [7.003, 2.709, 5.48], [6.785, 3.432, 9.981], [2.56, 5.443, 11.149], [0.353, 3.848, 6.13], [1.536, 0.612, 8.719], [5.041, 6.431, 7.198], [5.68, 0.414, 9.856], [3.737, 4.37, 6.36], [2.308, 7.971, 16.615], [5.783, 1.675, 5.789], [3.136, 2.977, 5.795], [7.101, 3.755, 12.606], [4.432, 2.27, 5.062], [2.902, 3.051, 12.835], [7.929, 3.869, 6.133], [2.535, 4.54, 9.81], [1.772, 10.435, 10.154], [6.676, 9.743, 7.746], [6.801, 7.912, 6.004], [5.627, 1.62, 7.424], [6.175, 0.134, 5.347], [4.197, 7.374, 11.517], [0.434, 5.36, 6.747], [0.163, 8.031, 6.054], [10.218, 8.52, 9.252], [0.499, 9.444, 10.344], [5.075, 4.898, 11.415], [3.57, 8.519, 17.48], [0.928, 6.899, 6.96], [2.892, 5.455, 8.537], [7.207, 5.324, 6.022], [5.72, 0.486, 11.459], [10.283, 4.504, 13.252], [3.38, 3.181, 10.119], [9.0, 4.93, 14.127], [-0.51, 2.525, 17.396], [0.768, -0.221, 21.578], [9.512, 7.884, 23.588], [7.702, 4.986, 18.569], [6.455, 4.891, 16.965], [2.515, 1.196, 22.062], [0.206, 2.362, 15.59], [9.432, 0.832, 20.025], [6.016, -0.174, 23.533], [-0.156, 2.883, 13.005], [9.513, 6.444, 22.065], [7.584, 3.264, 15.761], [5.46, 3.062, 17.38], [7.673, 3.358, 19.784], [4.263, 7.559, 21.774], [4.67, 0.688, 17.783], [0.795, 0.462, 19.328], [7.382, -0.019, 17.141], [4.264, 9.032, 23.163], [7.775, 5.031, 21.579], [2.514, -0.173, 23.534], [7.761, 7.557, 21.777], [6.344, 1.543, 16.299], [2.955, 0.987, 19.801], [5.607, 3.916, 19.772], [6.01, 7.885, 23.591], [4.264, 2.31, 21.771], [6.016, 5.075, 23.534], [4.264, 3.782, 23.162], [0.846, 4.221, 19.505], [6.058, 9.198, 19.282], [9.517, 5.076, 23.538], [2.514, 5.077, 23.536], [2.515, 7.887, 23.589], [7.775, -0.221, 21.579], [0.766, 5.029, 21.579], [9.516, -0.175, 23.536], [7.682, 7.054, 19.074], [9.633, 6.468, 19.927], [7.764, 2.308, 21.776], [9.577, 3.567, 20.149], [8.929, 8.747, 18.954], [1.891, 9.202, 19.42], [0.764, 7.557, 21.778], [4.792, 5.724, 17.557], [0.723, 7.603, 19.382], [2.513, 6.447, 22.064], [6.012, 6.446, 22.065], [0.764, 9.032, 23.164], [8.547, 0.988, 14.512], [3.072, 0.957, 14.754], [0.968, 7.532, 17.43], [4.269, -0.217, 21.578], [9.516, 2.635, 23.586], [7.765, 9.031, 23.164], [6.012, 2.636, 23.587], [0.767, 2.308, 21.774], [0.767, 3.781, 23.163], [7.707, -0.038, 19.096], [2.516, 2.635, 23.588], [5.928, 6.57, 19.991], [4.278, 5.45, 19.418], [6.013, 1.198, 22.063], [8.083, 2.226, 18.137], [5.331, 2.641, 14.693], [7.768, 3.781, 23.163], [4.468, 2.37, 19.068], [6.232, 1.419, 19.933], [4.138, 9.757, 19.044], [9.516, 1.194, 22.062], [4.265, 5.032, 21.577], [3.028, 3.83, 19.248], [3.66, 2.589, 14.391], [-0.078, 0.411, 17.582], [0.079, 4.45, 17.751], [1.758, 9.115, 15.581], [7.353, -0.128, 13.757], [0.495, 0.138, 13.689], [6.401, 5.481, 14.993], [7.284, 7.03, 17.171], [5.585, 7.985, 15.395], [2.256, 6.326, 19.826], [2.754, 9.06, 13.013], [2.914, 3.813, 15.441], [2.548, 5.335, 14.703], [0.979, 2.355, 18.786], [10.148, 1.607, 14.161], [5.982, 0.135, 14.829], [3.766, 5.8, 13.532], [2.086, 10.154, 14.207], [9.352, 8.889, 16.139], [7.386, 4.242, 14.264], [7.793, 8.752, 14.031], [2.813, 6.695, 15.759]]}, "run_times": ["melt and quench of 2 cells with the learned potential PET-MAD, 64 runs (166 atoms): 2,185 to 6,612 s each on 4 vCPUs (AMD EPYC, Intel Xeon).", "r²SCAN relaxation, 128 runs (166 atoms): 106 to 1,053 s each on 16 vCPUs (AMD EPYC, Intel Xeon).", "HSE06 single point, 4 runs (166 atoms): 388 to 528 s each on 16 vCPUs (AMD EPYC)."]}